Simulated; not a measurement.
{"formula": "HfTi2NiPd3As4", "space_group": "Pm", "property": "relaxed structure and formation energy", "method": {"name": "r²SCAN", "program": "dft", "known_error": "On compounds other than oxides and halides in our tests, it missed measured formation enthalpies by 0.06 eV per atom and volumes by 1.6% on average. Its competing phases and elements may have used any of our builds. Put on one zero, their energies agreed within 0.13 meV per atom in nine of ten, but about one magnetic run in fifty ended in another state."}, "notes": ["A learned potential took the relaxation's first steps, and DFT finished it. No distortion of lower symmetry was looked for, except any that an order of spins or orbitals brings, so the crystal may be unstable against one.", "The values with spin–orbit coupling rest on a further run, with no atom moved. All the others leave it out.", "The hull is built from a list of measured and predicted phases of these elements, in the same method. Most of those were relaxed by a learned potential and then loosely by DFT, which in a few left the potential's cell as it was.", "In our tests the cohesive energies of 22 transition metals missed by 0.4 eV per atom on average, and a compound carries its elements' errors in proportion.", "The states at the Fermi level are averaged over about 0.1 eV.", "A label such as Ti1 counts that element's sites, in the structure's order.", "The formation energy is relative to hcp Hf, ω-Ti (lower in r²SCAN than its usual form), ferromagnetic fcc Ni, fcc Pd (ferromagnetic in r²SCAN, unlike the real metal; the moments lower that metal by about 10 meV per Pd atom) and black As (not its usual form).", "Our list of phases has no other structure of this formula, so none was compared."], "structure": {"cell": {"a": 6.344, "b": 3.818, "c": 7.488, "beta": 90.5}, "sites": [["Hf", "1a", 0, 0, 0], ["Ti", "1b", 0.0796, 0.5, 0.3708], ["Ti", "1b", 0.5754, 0.5, 0.5088], ["Ni", "1b", 0.6903, 0.5, 0.1335], ["Pd", "1a", 0.4018, 0, 0.2463], ["Pd", "1a", 0.8898, 0, 0.6272], ["Pd", "1b", 0.1711, 0.5, 0.7478], ["As", "1a", 0.307, 0, 0.5651], ["As", "1a", 0.7928, 0, 0.3089], ["As", "1b", 0.2988, 0.5, 0.0622], ["As", "1b", 0.744, 0.5, 0.8217]], "relaxed_in": "r²SCAN", "before_relaxation": {"source": "a calculated one from the Open Quantum Materials Database", "space_group": "Pm", "cell": {"a": 6.343, "b": 3.852, "c": 7.538, "beta": 90.44}, "sites": [["Hf", "1a", 0, 0, 0], ["Ti", "1b", 0.0786, 0.5, 0.3707], ["Ti", "1b", 0.5749, 0.5, 0.5055], ["Ni", "1b", 0.6901, 0.5, 0.1322], ["Pd", "1a", 0.3976, 0, 0.2471], ["Pd", "1a", 0.8905, 0, 0.6279], ["Pd", "1b", 0.1739, 0.5, 0.7479], ["As", "1a", 0.3093, 0, 0.568], ["As", "1a", 0.7922, 0, 0.3094], ["As", "1b", 0.3004, 0.5, 0.0616], ["As", "1b", 0.7408, 0.5, 0.8194]]}}, "values": {"formation_energy_eV_per_atom": -0.761, "energy_above_hull_meV_per_atom": 36, "cohesive_energy_eV_per_atom": 4.78, "band_gap_eV": 0.0, "states_at_fermi_level_per_eV_per_atom": 0.16, "unenhanced_sommerfeld_coefficient_mJ_per_K2_per_mol_of_atoms": 0.39, "density_g_per_cm3": 8.72, "volume_Å3_per_atom": 16.49, "magnetic_order": "none", "formation_energy_with_spin_orbit_eV_per_atom": -0.759, "band_gap_with_spin_orbit_eV": 0.0, "states_at_fermi_level_with_spin_orbit_per_eV_per_atom": 0.16, "dimensions_of_bonding": 3, "is_polar": true, "nearest_neighbours_Å": {"Ni–As": 2.36, "Pd–As": 2.44, "Ti–As": 2.57, "Hf–As": 2.67}, "neighbours": {"Hf": "5 As (1 at 2.67, 2 at 2.73 and 2 at 2.83 Å), 4 Pd (1 at 2.87, 2 at 2.90 and 1 at 3.13 Å), 2 Ni at 2.92 Å and 2 Ti at 3.40 Å [1 more As at 3.81 Å]", "Ti1": "5 As (2 at 2.67, 1 at 2.71 and 2 at 2.79 Å), 5 Pd (1 at 2.88, 2 at 2.95 and 2 at 2.97 Å), 1 Ni at 3.03 Å, 2 Ti at 3.30 and 3.37 Å and 2 Hf at 3.40 Å", "Ti2": "5 As (1 at 2.57, 2 at 2.59 and 2 at 2.80 Å), 5 Pd (2 at 2.89, 2 at 2.95 and 1 at 3.14 Å), 1 Ni at 2.91 Å and 2 Ti at 3.30 and 3.37 Å", "Ni": "4 As (1 at 2.36, 2 at 2.40 and 1 at 2.54 Å), 2 Pd at 2.78 Å, 2 Ti at 2.91 and 3.03 Å and 2 Hf at 2.92 Å", "Pd1": "4 As (2 at 2.44, 1 at 2.47 and 1 at 2.52 Å), 2 Ni at 2.78 Å, 4 Ti at 2.95 Å and 1 Hf at 3.13 Å [PdAs₄ tetrahedron, angles 94 to 119°]", "Pd2": "4 As (1 at 2.46, 2 at 2.58 and 1 at 2.69 Å), 2 Pd at 2.76 Å, 1 Hf at 2.87 Å and 4 Ti (2 at 2.89 and 2 at 2.97 Å) [PdAs₄ tetrahedron, angles 94 to 117°]", "Pd3": "4 As (1 at 2.48, 2 at 2.51 and 1 at 2.77 Å), 2 Pd at 2.76 Å, 2 Ti at 2.88 and 3.14 Å and 2 Hf at 2.90 Å", "As1": "4 Pd (1 at 2.47, 2 at 2.51 and 1 at 2.69 Å) and 4 Ti (2 at 2.59 and 2 at 2.79 Å)", "As2": "2 Ni at 2.40 Å, 2 Pd at 2.46 and 2.52 Å, 1 Hf at 2.67 Å and 4 Ti (2 at 2.67 and 2 at 2.80 Å)", "As3": "3 Pd (2 at 2.44 and 1 at 2.48 Å), 1 Ni at 2.54 Å, 1 Ti at 2.71 Å and 2 Hf at 2.73 Å", "As4": "1 Ni at 2.36 Å, 1 Ti at 2.57 Å, 3 Pd (2 at 2.58 and 1 at 2.77 Å) and 2 Hf at 2.83 Å"}, "shortest_distances_of_other_pairs_Å": {"Hf–Hf": 3.82, "Ni–Ni": 3.82}, "lowest_mixture_of_other_formulas": [{"formula": "Ti3Ni4As4", "space_group": "Pm", "share_of_atoms": 0.25, "formation_energy_eV_per_atom": -0.76, "structure_is_from": "OQMD"}, {"formula": "HfPd5As", "space_group": "P4/mmm", "share_of_atoms": 0.242, "formation_energy_eV_per_atom": -0.684, "structure_is_from": "Alexandria"}, {"formula": "TiAs", "space_group": "P6_3/mmc", "share_of_atoms": 0.227, "formation_energy_eV_per_atom": -1.06, "structure_is_from": "the Materials Project"}, {"formula": "Hf3Pd4As4", "space_group": "Pm", "share_of_atoms": 0.206, "formation_energy_eV_per_atom": -0.847, "structure_is_from": "OQMD"}, {"formula": "PdAs2", "space_group": "Pa-3", "share_of_atoms": 0.074, "formation_energy_eV_per_atom": -0.345, "structure_is_from": "the Materials Project"}], "energy_above_that_mixture_meV_per_atom": 36}, "notes_on_the_results": {"notes": ["Through its 5 As, Hf shares edges with 2 Hf, 2 Ti, 2 Ni and 4 Pd, and corners with 4 Ti, 2 Ni and 6 Pd. Through its 5 As, Ti1 shares edges with 2 Hf, 4 Ti, 1 Ni and 5 Pd, and corners with 4 Ti (Ti–As–Ti 137 to 139°), 3 Ni and 5 Pd. Through its 5 As, Ti2 shares edges with 4 Ti, 1 Ni and 5 Pd, and corners with 4 Hf, 4 Ti (Ti–As–Ti 137 to 139°), 3 Ni and 5 Pd. Through its 4 As, Ni shares edges with 2 Hf, 2 Ti and 2 Pd, and corners with 2 Hf, 6 Ti, 2 Ni (Ni–As–Ni 105°) and 6 Pd. Through its 4 As, Pd1 shares edges with 1 Hf, 4 Ti and 2 Ni, and corners with 3 Hf, 2 Ti and 8 Pd (Pd–As–Pd 103 to 128°). Through its 4 As, Pd2 shares edges with 1 Hf, 4 Ti and 2 Pd, and corners with 3 Hf, 2 Ti, 4 Ni and 4 Pd (Pd–As–Pd 96 to 115°). Through its 4 As, Pd3 shares edges with 2 Hf, 2 Ti and 2 Pd, and corners with 6 Ti, 2 Ni and 6 Pd (Pd–As–Pd 99 to 128°).", "No lower state came from starting with parallel or opposed spins.", "It has no gap, as the valence and conduction bands overlap, by at least 0.27 eV.", "With spin–orbit coupling it has no gap, as the valence and conduction bands overlap by at least 0.24 eV. Without it there is none, as they overlap by at least 0.27 eV. The two overlaps come from different k-points, so a change in them needn't all be the coupling's."]}, "run_times": {"relaxation_and_ground_state": ["The learned potential PET-OMat, first guess at the structure, which DFT may not use (11 atoms): 15 s on 4 vCPUs (AMD EPYC).", "r²SCAN single point, 4 runs (11 atoms): from 15 s (192 k-points, light settings) to 35 s (54 k-points, spin-polarised) on 4 vCPUs (AMD EPYC), summing to 96 s.", "r²SCAN single point, 9 runs: from 16 s (11 atoms, 192 k-points, spin-polarised, light settings) to 40 s (22 atoms, 96 k-points, spin-polarised, light settings) on 16 vCPUs (AMD EPYC), summing to 3.9 min.", "r²SCAN relaxation (11 atoms, 210 k-points, 6 steps): 26 s on 16 vCPUs (AMD EPYC).", "r²SCAN single point with band energies, 3 runs (11 atoms, 240 k-points): from 18 s (bands at 35 k-points) to 73 s (bands at 1,148 k-points) on 16 vCPUs (AMD EPYC), summing to 2.0 min.", "r²SCAN single point with band energies (11 atoms, 240 k-points, bands at 20 k-points): 31 s on 4 vCPUs (AMD EPYC).", "r²SCAN single point with density of states (11 atoms, 96 k-points, 768-point k-mesh for the density of states): 21 s on 16 vCPUs (AMD EPYC).", "r²SCAN+SOC single point with density of states (11 atoms, 96 k-points, 768-point k-mesh for the density of states): 91 s on 16 vCPUs (AMD EPYC).", "r²SCAN+SOC single point with band energies (11 atoms, 96 k-points, bands at 16 k-points): 34 s on 16 vCPUs (AMD EPYC).", "Together these used 2.5 vCPU-hours."]}}